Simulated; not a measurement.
{"formula": "LiDySn", "space_group": "P6_3mc", "property": "surface energy and work function", "of": {"face": "(0 0 0 1)", "terminations": ["3 Li, with Sn at 0.23 Å beneath it as cut", "4 Dy, with Li at 1.30 Å beneath it as cut"]}, "method": {"name": "r²SCAN on a slab", "program": "our DFT code", "known_error": "In our r²SCAN tests, work functions were 0.2 eV too low on average and up to 0.7 (37 faces of 16 crystals), and five elements' mean surface energies within 21% of measurement; compounds' are untested."}, "notes": ["The surface stress is rough: in our test on one face of a metal, it went from 0.8 to 1.9 N/m with the mesh and the thickness.", "The cut breaks 16.0 Dy–Sn (3.24 to 3.35 Å), 16.0 Li–Dy (3.10 to 3.44 Å), 5.3 Dy–Dy (3.67 to 3.69 Å) and 5.3 Li–Sn (3.04 to 3.23 Å) bonds per nm², for the two new faces together.", "The slab's two sides differ, so its energy and stress are their means, and any pair of numbers is in the order of the terminations.", "The slab is bare and stoichiometric. A learned potential (PET-OMat) chose its cut and starting positions, from which r²SCAN relaxed it, with its middle held. A reconstruction may have been missed, and no other thickness was tried.", "The values leave out spin–orbit coupling.", "The remaining notes are on the crystal's structure and ground state.", "Dy is calculated as trivalent, with its 4f electrons held in the core, so their moment and levels are left out. Its PAW file is pslibrary's, regenerated with an added f projector that was set by agreement with VASP.", "The ground state's values with spin–orbit coupling are our DFT code's without it, plus the changes that VASP finds in r²SCAN, since our DFT code can't add it with our PAW files that hold 4f electrons in the core."], "caution": "Some of these results are doubtful; see the notes after them.", "structure": {"cell": {"a": 9.315, "c": 7.349}, "sites": [["Li", "2b", "1/3", "2/3", 0], ["Li", "6c", 0.1668, 0.8332, 0.3818], ["Dy", "2a", 0, 0, 0.1729], ["Dy", "6c", 0.4883, 0.5117, 0.679], ["Sn", "2b", "1/3", "2/3", 0.4135], ["Sn", "6c", 0.1667, 0.8333, 0.9429]], "relaxed_in": "r²SCAN", "starting_structure": "a calculated one from the Materials Project", "slab": {"atoms": 48, "thickness_A": 14.7, "surface_cell": {"a": 9.32, "b": 9.32, "gamma": 120.0}}}, "values": {"mean_surface_energy_J_per_m2": 1.44, "work_function_eV": [3.81, 2.91], "mean_tensile_surface_stress_averaged_over_directions_N_per_m": 0.7, "outer_atoms_move_out_from_slab_middle_A": [{"Li": 0.35}, {"Dy": -0.12}]}, "ground_state": {"method": "r²SCAN", "program": "our DFT code", "energy_above_hull_meV_per_atom": 0, "magnetic_order_without_4f_moments": "none"}, "notes_on_the_results": {"notes": ["Relaxing moves Li atoms by up to 1.1 Å, so the values are of a face that has rearranged, and may no longer end as it was cut.", "Another cut of this face gives 1.26 J/m², as the mean of its two sides.", "Another cut of this face gives 1.34 J/m², as the mean of its two sides.", "The remaining notes are on the crystal's structure and ground state.", "The ground state's bands, in r²SCAN, touch or overlap only slightly, and that functional can close a real gap."]}, "run_times": {"this_property": ["The learned potential PET-OMat, first guess at the structure, which DFT may not use (24 atoms): 9 s on 4 vCPUs (Intel Xeon).", "The learned potential PET-OMat, screening and relaxations of candidate slabs, 4 runs: from 85 s (at most 112 atoms, 1 face) to 5.5 min (at most 112 atoms, 10 faces) on 16 vCPUs (AMD EPYC), summing to 12 min.", "Our DFT code, r²SCAN relaxation in a fixed cell, 7 runs (cell with vacuum): from 55 s (48 atoms, 16 k-points, 6 steps) to 5.5 min (96 atoms, 12 k-points, 7 steps) on 16 vCPUs (AMD EPYC), summing to 13 min.", "Our DFT code, r²SCAN single point, 11 runs: from 23 s (24 atoms, 324 k-points) to 8.5 min (96 atoms, 20 k-points, cell with vacuum) on 16 vCPUs, summing to 22 min.", "Together these used 12 vCPU-hours.", "These runs were for 7 cuts of its faces together."]}}